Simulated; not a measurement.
{"formula": "K6H4S", "space_group": "Cmcm", "property": "band gap", "method": {"name": "HSE06, without phonons or spin–orbit coupling, but for the values that name the coupling", "program": "dft", "known_error": "In our tests on 150 semiconductors to which it gave 1 to 4 eV, HSE06 missed the measured gap by 0.3 eV on average, and was up to about 1 eV too narrow in ionic ones."}, "notes": ["Coordinates of k are in the reciprocal axes of the conventional cell."], "structure": {"cell": {"a": 4.215, "b": 13.028, "c": 19.986}, "sites": [["K", "4a", 0, 0, 0], ["K", "4c", 0, 0.1702, 0.25], ["K", "8f", 0, 0.2698, 0.5877], ["K", "8f", 0, 0.4483, 0.1606], ["H", "8f", 0, 0.0917, 0.1242], ["H", "8f", 0, 0.3618, 0.0391], ["S", "4c", 0, 0.8364, 0.25]], "relaxed_in": "r²SCAN+rVV10", "starting_structure": "a calculated one from the Alexandria database"}, "values": {"band_gap_eV": 3.46, "gap_type": "indirect, but nearly direct", "valence_top_at": "zone-boundary point k = (0, 1, 0)", "conduction_bottom_at": "Γ", "least_direct_gap_eV": 3.47, "least_direct_gap_at": "Γ", "band_gap_with_spin_orbit_eV": 3.46}, "ground_state": {"method": "r²SCAN+rVV10", "program": "dft", "energy_above_hull_meV_per_atom": 34, "band_gap_eV": 2.79, "magnetic_order": "none"}, "notes_on_the_results": {"notes": ["Spin–orbit coupling doesn't change the gap in r²SCAN on this structure, and so is taken not to change HSE06's."]}, "run_times": {"this_property": ["HSE06 single point with band energies (22 atoms, 20 k-points, bands at 3 k-points): 31 s on 32 vCPUs (Intel Xeon).", "r²SCAN single point (22 atoms, 24 k-points): 15 s on 4 vCPUs (Intel Xeon).", "r²SCAN single point (22 atoms, 96 k-points): 11 s on 16 vCPUs (Intel Xeon).", "r²SCAN single point with band energies (22 atoms, 24 k-points, bands at 38 k-points): 8 s on 16 vCPUs (Intel Xeon).", "r²SCAN single point with band energies (22 atoms, 24 k-points, bands at 8 k-points): 25 s on 4 vCPUs (Intel Xeon).", "r²SCAN+SOC single point with band energies (22 atoms, 24 k-points, with a search for the band edges over many further k-points): 22 s on 16 vCPUs (Intel Xeon).", "Together these used 30 vCPU-minutes.", "Of these, the runs added for a study of the band edges with spin–orbit coupling (methods run: r²SCAN, r²SCAN+SOC) used 14 vCPU-minutes.", "A calculation may also rest on runs that weren't added for it."]}}